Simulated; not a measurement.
{"formula": "YZrIrO6", "space_group": "P-31c", "property": "orbital make-up of the electronic states", "method": {"name": "r²SCAN, with Löwdin's projections of the states", "program": "our DFT code", "known_error": "In our tests on 61 crystals, our DFT code and VASP agreed within 0.05 eV on a centre and 1 point on a share nine times in ten, but another choice of orbitals often changes a share by 10 to 60% of itself, and typically moves a centre by 0.1 eV, or by 0.3 for an early metal's d and 0.7 for a metal's p."}, "notes": ["Our DFT code projects the states on free atoms' orbitals, made orthogonal by Löwdin's method, and our own script averages over energy, so counts and shares are approximate.", "A shell's centre is the mean energy of the middle 80% of its filled states, over all its element's atoms, and its marks are the means around their 10% and 90% points. Its count includes its share of the bonds, so a formally empty shell has one too.", "What a shell has below the lowest energy that is counted, as in the 2s bands of N, O and F, is left out, so its count can be short.", "Energies are from the valence-band top, and states are counted down to −12 eV. A shell may have gaps between its marks, so its centre is a mean and needn't be a level. Weight in a distant band can pull a mark far out, and the centre too.", "The shares of the highest filled and the lowest empty state are means over any states that are degenerate with them. Those within 0.3 eV can differ, since a flatter band nearby can outweigh that state.", "The rest of the states lies in shells that aren't named, such as most elements' outer s, or in no orbital, as between the atoms. Most metals' empty p shells aren't projected on, so their neighbours' counts and shares take in part of that weight.", "The d shell of Y is wide enough to take in part of the neighbours' states, so its weight in the filled states can be too high.", "These states are calculated without spin–orbit coupling, which would split Ir 5d.", "The remaining notes are on the crystal's structure and ground state.", "The magnetic orders were compared without spin–orbit coupling, which is strong on Ir, and can change which is lowest.", "r²SCAN can choose the wrong magnetic order, or give one to a crystal that really has none."], "caution": "The crystal's structure or ground state is in some doubt; see the notes after the results.", "values": {"filled_shells": {"Y 4d": {"electrons_per_atom": 1.1, "centre_eV": -4.02, "lower_mark_eV": -6.4, "upper_mark_eV": -1.5}, "Zr 4d": {"electrons_per_atom": 1.7, "centre_eV": -4.41, "lower_mark_eV": -6.4, "upper_mark_eV": -2.1}, "Ir 5d": {"electrons_per_atom": 6.3, "centre_eV": -4.5, "lower_mark_eV": -6.7, "upper_mark_eV": -0.4}, "O 2p": {"electrons_per_atom": 4.9, "centre_eV": -3.57, "lower_mark_eV": -6.2, "upper_mark_eV": -1.6}}, "shares_within_0.3_eV_of_the_valence_band_top_percent": {"Ir 5d": 50, "O 2p": 42, "Zr 4d": 3, "Y 4d": 2, "the rest": 2}, "shares_within_0.3_eV_of_the_conduction_band_bottom_percent": {"Ir 5d": 54, "O 2p": 39, "Y 4d": 2, "Zr 4d": 2, "the rest": 2}, "shares_of_the_highest_filled_state_percent": {"Ir 5d": 47, "O 2p": 47, "Zr 4d": 2, "Y 4d": 2, "the rest": 2}, "shares_of_the_lowest_empty_state_percent": {"Ir 5d": 55, "O 2p": 38, "Y 4d": 3, "Zr 4d": 2, "the rest": 3}}, "structure": {"cell": {"a": 5.265, "c": 9.784}, "sites": [["Y", "2b", 0, 0, 0], ["Zr", "2c", "1/3", "2/3", 0.25], ["Ir", "2d", "2/3", "1/3", 0.25], ["O", "12i", 0.0187, 0.3609, 0.6371]], "relaxed_in": "r²SCAN", "starting_structure": "a calculated one from the Alexandria database"}, "ground_state": {"method": "r²SCAN", "program": "our DFT code", "energy_above_hull_meV_per_atom": 103, "magnetic_order": "antiferromagnetic"}, "notes_on_the_results": {"notes": ["The remaining notes are on the crystal's structure and ground state.", "A distortion to a lower symmetry strains the crystal by up to 0.7% and shifts atoms by up to 0.08 Å, which is averaged out in the structure that is given.", "Without a U, the gap in r²SCAN of a compound with moments on an open d shell can be several times too narrow.", "By the formula's charges, its Ir has four 5d electrons, and in an octahedron spin–orbit coupling usually leaves such an ion with no moment (J = 0). So the real crystal may well have no moments on Ir, and no order of them. In our tests K₂OsBr₆ and Ba₂YIrO₆ kept their moments even with the coupling, though both are really non-magnetic (Warzanowski et al., doi:10.1103/PhysRevB.108.125120, 2023; and Hammerath et al., arXiv:1707.06027, 2017)."]}, "run_times": {"this_property": ["Our DFT code, r²SCAN single point with density of states (18 atoms, 147 k-points, 864-point k-mesh for the density of states, spin-polarised): 2.2 min on 16 vCPUs (AMD EPYC)."]}}